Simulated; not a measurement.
{"property": "adsorption energy", "adsorbate": "tBuOH", "adsorbate_name": "tert-butanol", "adsorbate_formula": "C4H10O", "surface": "Ru(0001), with a quarter layer of O in hcp hollows (2×2)", "series": ["Adsorption of water and the alcohols, ROH, on Ru(0001), with a quarter layer of O in hcp hollows (2×2), changing the group R", "Adsorption of tBuOH on the metals, nitrides and oxides that meet in selective deposition, changing the surface", "Adsorption of tBuOH on Ru(0001), changing how the surface is ended"], "definition": "The energy of the slab with one adsorbate, less those of the relaxed clean slab and the free adsorbate, so that a negative one means binding. It has no zero-point, thermal or spin–orbit term.", "method": "Plane-wave PAW DFT, with a dipole correction and Gaussian smearing of 0.2 eV, extrapolated to none. r²SCAN+rVV10 relaxed the slabs at a cutoff of 570 eV with a shifted 2×2 mesh, and their energies are single points with a shifted 3×3 mesh. rev-vdW-DF2 and vdW-DF2 each relaxed the lowest structure and its references again, with no search of its own (so a looser form may be lower in it) and with the slab scaled to its own lattice, at 510 eV (570 for vdW-DF2). The free adsorbate is in a box, at Γ with 0.01 eV of smearing, relaxed from a conformer that the learned potential OrbMol chose. The DFT code's cutoffs are the middle of a smooth edge, and its single points have its search for lower electronic states. The slab's runs have no spin.", "slab": "The slab was cut from the bulk crystal, with 4 atomic layers. The lowest 2 are held at the bulk's places. Its cell has 64 Ru and 4 O, and one adsorbate on one side, which is 0.99 per nm².", "search": "The learned potential PET-MAD with D3 and another learned potential proposed poses from 240 starts and 48 further moves. DFT took a few steps in 10 trials, and went on to relax 4. The search was for the whole molecule, and didn't look for its reactions, whose products may lie much lower. Starts were put in contact, so a barrier may lie between the gas and a structure here.", "known_errors": "This sort of face wasn't checked against measurements. On others r²SCAN+rVV10 mostly bound small adsorbates too strongly, with mean errors of 23% for atoms, radicals and CO on bare metals, 31% for other molecules there and 41% on bare conducting compounds. Against the RPA on its own structures, on Cu, Ru, Mo and TiN, r²SCAN+rVV10 bound molecules more strongly by 0.42 eV on average (44%, in 38 cases), and atoms and radicals by 0.45 eV (12%, in 17). rev-vdW-DF2 did so by 21% and 13%. In 70 random cases, two searches that were at least as thorough as this one differed by over 0.05 eV in five (by up to 1.2 eV, or about 50%), and in a sixth only one of them found a minimum with the molecule whole. So a lower structure is missed in a few per cent or more. In 25 cases, 1.3 to 2 times the area moved the energy by 0.02 eV on average (1%), and 0.19 at most. On ten metallic faces two more held layers moved CO's and O's energies by 0.06 eV on average (2%), and by 0.13 at most.", "adsorption_energy_eV": {"r²SCAN+rVV10": -1.31, "rev-vdW-DF2": -1.09, "vdW-DF2": -0.93}, "agreement": "The 3 functionals agree on the sign. They span 0.38 eV, or 29% of r²SCAN+rVV10's value.", "log10_of_the_desorption_rate_per_s": {"about": "Only an estimate, which takes the binding energy for the barrier. Its prefactor of 1e16 per second is assumed, and could be off by two or three powers of ten. Each 0.1 eV of error in the energy is about another, and r²SCAN+rVV10 mostly binds too strongly, so the true rate is probably higher, and may lie outside the range. A reaction may come first.", "150 °C": {"r²SCAN+rVV10": 0, "range_over_the_functionals": [0, 5]}, "300 °C": {"r²SCAN+rVV10": 4, "range_over_the_functionals": [4, 8]}}, "in_r²SCAN+rVV10": {"geometry": {"about": "A bond here is a distance within 0.4 Å of the sum of two covalent radii, or 0.3 Å with H.", "binding": "Its O is bonded to 1 Ru of the surface. It donates 1 hydrogen bond.", "bonds_to_the_surface": {"adsorbate O (which had bonds to 1 C and 1 H) to surface Ru": {"ang": [2.23], "bond_index_ICOBI": [0.21]}}, "hydrogen_bonds_ang": [{"adsorbate O–H···O": 2.01}], "height_of_its_lowest_O_over_the_outermost_O_ang": 1.01, "its_most_changed_bonds_free_and_adsorbed_ang": {"C–O": [[1.438, 1.477]], "O–H": [[0.962, 0.973]]}, "angles_free_and_adsorbed_deg": {"at its bonded O": [[107.7], [107.3]]}, "largest_move_in_the_slab_but_for_H_ang": {"Ru": 0.05}, "shortest_distance_to_its_periodic_images_ang": 6.67}, "parts_of_the_energy_eV": {"straining_the_slab": 0.06, "straining_the_adsorbate": 0.06, "joining_the_two_in_those_shapes": -1.43}, "rVV10's_term_within_the_whole_eV": -0.47, "bader_charges_e": {"net_on_the_adsorbate's_atoms": 0.07, "at_its_closest_bonds_before_and_after": {"adsorbate O (which had bonds to 1 C and 1 H)": [-1.11, -1.13], "surface Ru": [-0.01, 0.15]}}, "dipole_of_the_free_adsorbate_debye": 1.57, "work_function_clean_and_covered_eV": [5.29, 4.23], "d_band_centre_of_the_clean_site_from_the_fermi_level_eV": {"Ru": -1.64}, "other_relaxed_structures": [{"binding": "Its O is near enough to the surface's Ru for a long or partial bond.", "closest_bonds": ["adsorbate O (which had bonds to 1 C and 1 H) to surface Ru (which had 1 O among its neighbours), 2.55 Å"], "energy_from_the_same_zero_eV": -0.85}], "structure": {"about": "In Å, from the slab's nearest atom, with z along the outward normal.", "cell_ang": [[10.788, 0.0, 0.0], [-5.394, 9.343, 0.0], [0.0, 0.0, 28.0]], "adsorbate": ["C 0.03 -4.72 2.25", "C 0.17 -3.21 2.32", "C 1.59 -2.78 2.64", "C -0.84 -2.60 3.28", "O -0.18 -2.69 0.99", "H 0.20 -5.14 3.24", "H 0.76 -5.15 1.57", "H -0.97 -5.00 1.92", "H 2.29 -3.21 1.93", "H 1.68 -1.69 2.61", "H 1.87 -3.12 3.64", "H -0.77 -1.51 3.27", "H -1.85 -2.89 2.99", "H -0.65 -2.95 4.30", "H -0.14 -1.71 1.04"], "nearest_atoms_of_the_slab": ["O 0.00 0.00 0.00", "Ru 0.00 -3.06 -1.21", "O 2.71 -4.63 -0.03", "O -2.69 -4.62 -0.04", "Ru -1.44 -0.76 -1.19", "Ru 1.28 -5.46 -1.17", "Ru 1.44 -0.77 -1.18", "Ru 2.71 -2.98 -1.17", "Ru -1.27 -5.46 -1.17", "Ru -2.71 -2.98 -1.17", "Ru 0.00 -7.65 -1.16"]}}, "as_the_other_functionals_relaxed_it": {"rev-vdW-DF2": {"lattice_longer_by_percent": 0.5, "bond_from_its_O_to_Ru_ang": 2.25}, "vdW-DF2": {"lattice_longer_by_percent": 3.6, "bond_from_its_O_to_Ru_ang": 2.37}}, "orbital_levels_from_the_vacuum_eV": {"about": "An empty level within 1.2 eV of the vacuum is left out.", "r²SCAN+rVV10": {"free_adsorbate": {"highest_filled": -6.47}}}, "runs_below": "They are those on the slab with its adsorbate, and any that ran out of memory. The references' had like inputs, and are left out with their warnings. The first steps were stopped after six on purpose, which the DFT code can call a failure.", "run_times": ["relaxations with a learned potential, and not DFT (83 atoms): 32 s on one shared H100.", "search for poses with the learned potential PET-MAD-S 1.6.0 and D3 (83 atoms): 1,145 s on 16 vCPUs (AMD EPYC).", "r²SCAN+rVV10 first steps from several poses in the DFT code, 3 runs (83 atoms): 634 to 1,451 s each on 8 vCPUs (AMD EPYC, Intel Xeon).", "r²SCAN+rVV10 relaxation, 3 runs (83 atoms): 114 to 895 s each on 8 vCPUs (AMD EPYC).", "r²SCAN+rVV10 single point, 2 runs (83 atoms): 350 to 759 s each on 8 vCPUs (AMD EPYC).", "rev-vdW-DF2 relaxation (83 atoms): 685 s on 8 vCPUs (Intel Xeon).", "rev-vdW-DF2 single point (83 atoms): 95 s on 8 vCPUs (AMD EPYC).", "vdW-DF2 relaxation (83 atoms): 660 s on 8 vCPUs (Intel Xeon).", "vdW-DF2 single point (83 atoms): 108 s on 8 vCPUs (AMD EPYC)."]}